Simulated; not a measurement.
{"formula": "Sc2Rh4Ir2B", "space_group": "I4/mmm", "property": "Mössbauer parameters", "of": {"nucleus": "193Ir"}, "method": {"name": "r²SCAN", "program": "dft", "known_error": "These runs use's own PAW data, which differ from the ground state's."}, "notes": ["Spin–orbit coupling is left out, which can move the gradients at and beside Ir. In our tests it moved some heavy elements' by next to nothing, and Bi's in Bi₂Se₃ by over half."], "values": {"sites": {"Ir": {"isomer_shift_mm_per_s": 0.74, "quadrupole_splitting_mm_per_s": -2.47, "Vzz_1e21_V_per_m2": -16.0, "asymmetry": 0, "Vzz_axis": "along c (towards a neighbouring B)"}}}, "structure": {"cell": {"a": 5.645, "c": 7.975}, "sites": [["Sc", "4d", 0, 0.5, 0.25], ["Rh", "8h", 0.259, 0.259, 0], ["Ir", "4e", 0, 0, 0.2583], ["B", "2a", 0, 0, 0]], "relaxed_in": "r²SCAN", "starting_structure": "a calculated one from the Alexandria database"}, "ground_state": {"method": "r²SCAN", "program": "dft", "energy_above_hull_meV_per_atom": 0, "magnetic_order": "none"}, "notes_on_the_results": {"notes": ["The parameters are for atoms at rest. Velocities are for the γ ray of 73 keV. The splitting has the sign of eQVzz, for the ground level's tabulated quadrupole moment Q of +751 mb (Stone, IAEA, INDC(NDS)-0833, 2021).", "By Löwdin's projections in the DFT code, Ir's d orbitals hold 7.96 electrons, and dxy + dx²−y² − (dxz + dyz)/2 − dz² is +0.23, with z along the axis of Vzz. These counts move charge from anions to cations, so they compare only between sites with like neighbours, and to about 0.03 electron. A positive imbalance makes Vzz more positive, but uneven p orbitals, which aren't counted, often outweigh it.", "The isomer shift is against Ir metal, from the density at the nucleus by a straight line that is fitted to the measured shifts of 7 sites. So few sites make the known error itself unsure, and five of them are complex ions, which we calculated in salts of our own choice."]}, "run_times": {"this_property": ["r²SCAN single point with electric field gradients (9 atoms, 15×15×15 k-mesh): 70 s on 4 vCPUs (Intel Xeon).", "r²SCAN single point with electric field gradients on a coarser k-mesh as a check (9 atoms, 11×11×11 k-mesh): 56 s on 4 vCPUs (Intel Xeon).", "r²SCAN single point (9 atoms, 9×9×9 k-mesh): 19 s on 4 vCPUs (AMD EPYC).", "Together these used 9.7 vCPU-minutes."]}}